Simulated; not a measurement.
{"formula": "Ag8SiS6", "space_group": "Pna2_1", "property": "the gap and the moments in a hybrid functional", "method": {"name": "a hybrid functional, starting from the crystal as relaxed in r²SCAN", "program": "dft", "settings": {"hybrid": "r2SCANh"}, "run_in": "r²SCANh", "as_run": ["The DFT code calculated the crystal as relaxed in r²SCAN, with no atom moved, in r²SCANh, which has 10% exact exchange at every range, with the rest of exchange and correlation from r²SCAN."], "in_general": "Bands and any moments are made self-consistent in the hybrid from the ground state's magnetic order, with atoms held and without spin–orbit coupling. The less a crystal screens, the more exact exchange it needs. In our tests against 125 nonmagnetic solids' measured gaps, HSE06 was mostly nearer where PBE0 gave under 5 eV, which averaged 0.5 too wide. PBE0 was nearer above. Beyond 6.5 eV both fell short. The DFT code gives the levels and the moments, and our own scripts find the band edges among them."}, "notes": ["The DFT code calculated the crystal as relaxed in r²SCAN, with no atom moved, in r²SCANh, which has 10% exact exchange at every range, with the rest of exchange and correlation from r²SCAN."], "structure": {"cell": {"a": 15.084, "b": 7.463, "c": 10.571}, "sites": [["Ag", "4a", 0.0125, 0.0155, 0], ["Ag", "4a", 0.0611, 0.2333, 0.2249], ["Ag", "4a", 0.0684, 0.5717, 0.9063], ["Ag", "4a", 0.0888, 0.607, 0.5813], ["Ag", "4a", 0.1325, 0.2682, 0.7569], ["Ag", "4a", 0.2243, 1.0028, 0.9708], ["Ag", "4a", 0.2308, 0.8765, 0.5767], ["Ag", "4a", 0.2404, 0.6299, 0.7915], ["Si", "4a", 0.1233, 0.732, 0.2378], ["S", "4a", 0.0075, 0.7275, 0.1214], ["S", "4a", 0.1137, 0.8259, 0.7559], ["S", "4a", 0.1214, 0.502, 0.3589], ["S", "4a", 0.1204, 0.269, -0.0058], ["S", "4a", 0.1275, 0.9642, 0.3579], ["S", "4a", 0.236, 0.728, 0.1166]], "relaxed_in": "r²SCAN", "starting_structure": "a measured one from the Crystallography Open Database"}, "values": {"band_gap_by_r²SCANh_in_eV": 1.68}, "notes_on_the_results": {"notes": ["Band gap (r²SCANh): 1.68 eV, direct, at Γ. r²SCAN's own gap is 1.08 eV, and direct."]}, "run_times": {"this_calculation": ["r²SCANh single point with band energies (60 atoms, 4 k-points, bands at 1 k-point): 93 s on 32 vCPUs (AMD EPYC)."]}}